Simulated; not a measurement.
{"formula": "NaVF4", "space_group": "P2_1/c", "property": "relaxed structure and formation energy", "method": {"name": "r²SCAN+U (U = 1 eV on V)", "program": "dft", "known_error": "On oxides and halides with a U in our tests, it missed measured formation enthalpies by 0.03 eV per atom and volumes by 1% on average. Its competing phases and elements may have used one too. Put on one zero, their energies agreed within 0.13 meV per atom in nine of ten, but about one magnetic run in fifty ended in another state."}, "notes": ["A learned potential took the relaxation's first steps, and DFT finished it. No distortion of lower symmetry was looked for, except any that an order of spins or orbitals brings, so the crystal may be unstable against one.", "The hull is built from a list of measured and predicted phases of these elements, in the same method. Most of those were relaxed by a learned potential and then loosely by DFT, which in a few left the potential's cell as it was.", "The energies of the metals with a U, and of O₂, F₂ and Cl₂, each have a shift that is fitted to measured formation enthalpies.", "In our tests on fluorides of Cr and Co, the method favoured the metal's higher valence by about 0.2 eV per metal atom, which bears on the energy above the hull.", "A label such as F1 counts that element's sites, in the structure's order.", "The formation energy is relative to bcc Na, V's fitted energy and F₂'s fitted energy.", "The relaxed crystal is itself among the listed phases, one from the Materials Project.", "In our tests on five chlorides and bromides, the gap in r²SCAN with a U was up to 1.5 eV too narrow. We have tested no fluoride, whose gap may be several eV too narrow.", "r²SCAN+U can choose the wrong magnetic order, or give one to a crystal that really has none."], "caution": "Some of these results are doubtful; see the notes after them.", "values": {"formation_energy_eV_per_atom": -3.172, "energy_above_hull_meV_per_atom": 0, "band_gap_eV": 1.66, "gap_is_direct": true, "least_direct_gap_eV": 1.66, "density_g_per_cm3": 3.24, "volume_Å3_per_atom": 12.79, "magnetic_order": "antiferromagnetic", "kind_of_order_is_decided_in_this_method": true, "net_moment_μB_per_formula_unit": 0.0, "dimensions_of_bonding": 3, "is_polar": false, "nearest_neighbours_Å": {"V–F": 1.86, "Na–F": 2.21}, "neighbours": {"Na": "7 F (5 at 2.21 to 2.35 and 2 at 2.71 to 2.92 Å) [1 more F at 3.08 Å]", "V": "6 F at 1.86 to 2.00 Å [VF₆ octahedron, angles 86 to 94°]", "F1": "1 V at 1.89 Å and 3 Na (1 at 2.25, 1 at 2.27 and 1 at 2.71 Å)", "F2": "1 V at 1.86 Å and 2 Na at 2.21 and 2.35 Å", "F3": "2 V at 1.99 and 2.00 Å (142° apart) and 1 Na at 2.32 Å", "F4": "2 V at 1.96 and 1.99 Å (144° apart) and 1 Na at 2.92 Å"}, "shortest_distances_of_other_pairs_Å": {"Na–V": 3.34, "V–V": 3.75, "Na–Na": 3.78}, "lowest_mixture_of_other_formulas": [{"formula": "NaV2F7", "space_group": "C2/c", "share_of_atoms": 0.556, "formation_energy_eV_per_atom": -3.182, "structure_is_by_analogy": true}, {"formula": "Na2VF5", "space_group": "P2_1/c", "share_of_atoms": 0.444, "formation_energy_eV_per_atom": -3.146, "structure_is_from": "the Materials Project"}], "energy_above_that_mixture_meV_per_atom": -7}, "structure": {"cell": {"a": 7.836, "b": 5.285, "c": 7.549, "beta": 100.88}, "sites": [["Na", "4e", 0.1413, 0.216, 0.3839], ["V", "4e", 0.3281, 0.7421, 0.1978], ["F", "4e", 0.1254, 0.545, 0.1887], ["F", "4e", 0.1931, 0.0243, 0.1178], ["F", "4e", 0.3271, 0.6274, 0.9464], ["F", "4e", 0.4572, 0.066, 0.7969]], "relaxed_in": "r²SCAN+U (U = 1 eV on V)", "before_relaxation": {"source": "a calculated one from the Materials Project", "space_group": "P2_1/c", "cell": {"a": 7.795, "b": 5.275, "c": 7.512, "beta": 100.8}, "sites": [["Na", "4e", 0.1424, 0.2159, 0.3823], ["V", "4e", 0.3283, 0.7407, 0.1963], ["F", "4e", 0.1233, 0.5448, 0.1876], ["F", "4e", 0.1933, 0.0252, 0.1151], ["F", "4e", 0.3279, 0.6247, 0.9449], ["F", "4e", 0.4544, 0.0711, 0.7968]]}}, "notes_on_the_results": {"notes": ["Through its 7 F, Na shares edges with 3 Na and 3 V, and corners with 2 Na and 3 V. Through its 6 F, V shares edges with 3 Na, and corners with 3 Na and 4 V (V–F–V 142 to 144°).", "Occupations of the d shells' natural orbitals, out of 1 for each spin, with U = 1 eV on V: V, majority 0.99 × 2, 0.23, 0.17, 0.12 and minority 0.19, 0.16, 0.09, 0.07 × 2.", "The electrons with a U may settle in several states, and this is the lowest that a search found in this cell.", "The band gap is direct, at the zone-boundary point k = (0, 0, 0.5). The conduction bands are as low at the zone-boundary point k = (0.5, 0, 0), to within 0.01 eV. Here k is in the reciprocal axes of the conventional cell."]}, "run_times": {"relaxation_and_ground_state": ["The learned potential PET-OMat, first guess at the structure, which DFT may not use (24 atoms): 9 s on 4 vCPUs (AMD EPYC).", "r²SCAN+U single point, 8 runs (24 atoms): from 11 s (32 k-points, light settings) to 47 s (32 k-points, spin-polarised, light settings) on 4 vCPUs (AMD EPYC), summing to 3.8 min.", "r²SCAN+U single point, 15 runs (spin-polarised): from 9 s (24 atoms, 36 k-points, light settings) to 76 s (24 atoms, 120 k-points) on 16 vCPUs (AMD EPYC), summing to 5.9 min.", "r²SCAN+U search for the lowest filling of the orbitals, 2 runs (24 atoms, 12 k-points, spin-polarised, light settings): 42 s to 10 min each on 4 vCPUs (AMD EPYC).", "r²SCAN+U relaxation (24 atoms, 32 k-points, spin-polarised, 7 steps): 24 s on 16 vCPUs (AMD EPYC).", "r²SCAN+U single point with band energies, 2 runs (24 atoms, 120 k-points, spin-polarised): 48 s (bands at 93 k-points) and 51 s (bands at 53 k-points) on 16 vCPUs (AMD EPYC).", "Together these used 3.1 vCPU-hours."]}}